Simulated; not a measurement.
{"formula": "CuPdSbS3", "space_group": "P2_12_12_1", "property": "point defect", "of": {"defect": "S vacancy", "site": ["S", "4a", 0.2203, 0.1284, 0.9134]}, "method": {"name": "DD-RSH-CAM supercell at one k-point, with the atoms held where r²SCAN left them after a search in PBEsol, and corrected for its size", "program": "VASP 6.6.1, with our DFT code for the band gap and the permittivities, and pydefect 0.10.1 for the correction", "known_error": "Seven anion vacancies' levels were 0.2 eV from measured ones on average."}, "notes": ["Charges from +2 to 0 were calculated, in a supercell of 96 atoms whose images lie 12.6 Å apart. There, at one mean-value k-point, away from Γ, VASP relaxed nine defect structures with PBEsol, and then, with r²SCAN, the best at each charge that the defect held. A relaxation stops, often at its first step in the second functional, once it is predicted to gain under 4 meV more in the first or 8 meV in the second, and that gain is counted. One that runs out of steps may have up to 50 meV left. The size correction (after Kumagai and Oba) uses a static permittivity of 20 to 29 by axis. Of three sites it is on the one that is lowest at a charge of +2, by 0.02 and 0.09 eV in PBEsol. Its other charges were started only there, and on another site its levels may differ.", "The remaining notes are on the crystal's structure and ground state.", "r²SCAN puts Cu's and Ag's filled d levels too high, so such a compound's gap is typically 0.6 to 1.1 eV too narrow, and can close."], "caution": "Some of these results are doubtful; see the notes after them.", "structure": {"cell": {"a": 5.013, "b": 7.557, "c": 12.714}, "sites": [["Cu", "4a", 0.0266, 0.1184, 0.4361], ["Pd", "4a", 0.0059, 0.6303, 0.7508], ["Sb", "4a", 0.0417, 0.1241, 0.1278], ["S", "4a", 0.2203, 0.1284, 0.9134], ["S", "4a", 0.2284, 0.6295, 0.9161], ["S", "4a", 0.2491, 0.379, 0.7054]], "relaxed_in": "r²SCAN", "starting_structure": "a calculated one from the Open Quantum Materials Database"}, "values": {"host_band_gap_eV": 1.42, "stable_charges": null, "transition_levels": [{"charges": "+1/0", "above_valence_band_eV": null, "below_conduction_band_eV": null}]}, "ground_state": {"method": "r²SCAN", "program": "our DFT code", "energy_above_hull_meV_per_atom": 0, "magnetic_order": "none"}, "notes_on_the_results": {"notes": ["VASP then ran DD-RSH-CAM on three of the defect's structures and on the perfect cell, with the atoms held. Those are the states that were stable in r²SCAN or might become so, and the hybrid hasn't tested any other charge. The valence-band top is the perfect cell's highest level, moved by r²SCAN's step from its k-point to the true top, and the gap of 1.4 eV is DD-RSH-CAM's by our DFT code. These values leave out spin–orbit coupling, which narrows the ground state's gap by 0.03 eV. DD-RSH-CAM's share of exact exchange falls from 100% at short range to 6% at long range, which is the inverse of the crystal's electronic permittivity, and is half way between at 0.4 Å. Where a band edge is made of d levels whose shell isn't full, DD-RSH-CAM's gap can be far too wide: by 1 to 3 eV in the monoxides from MnO to NiO (Liu et al., 2020, J. Phys.: Condens. Matter 32, 015502). In our tests it is 0.7 eV too wide in TiO₂, whose shell is empty, and in LiCoO₂, whose cobalt has no moment, it is 6.5 eV where HSE06 gives 4.2. In our tests DD-RSH-CAM gives Cu₂O its measured gap, but makes those of CuCl, CuBr and CuI 0.5 to 0.8 eV too wide.", "A carrier is widely spread in the hybrid. In so small a cell its exchange with itself and the size correction then make its level too deep, so that isn't settled.", "As the Fermi level rises through the gap, the defect's charge seems to go from +1 to 0. (+1/0) isn't settled, and came out 0.19 eV above the valence-band top and 1.23 eV below the conduction-band bottom. No negative state was found to be stable in the gap.", "Counting from the valence-band top, the study from r²SCAN's energies, in HSE06's gap of 1.3 eV, has no level in the gap.", "At a charge of +1, with one unpaired electron and 39% of the atoms' spin on one Sb, one Pd and one S, its nearest Cu (at first 2.27 Å away) moves about 0.75 Å outwards, its nearest Pd (at first 2.38 Å away) moves by under 0.05 Å on average, and its nearest Sb (at first 2.52 Å away) moves about 0.65 Å inwards. At a charge of 0, its nearest Cu (at first 2.27 Å away) moves about 0.75 Å outwards, its nearest Pd (at first 2.38 Å away) moves by under 0.05 Å on average, and its nearest Sb (at first 2.52 Å away) moves about 0.65 Å inwards.", "At a charge of +1, DD-RSH-CAM leaves a force of 0.8 eV/Å, net of any in the perfect cell, on an atom, so that state might gain up to some tenths of an eV by relaxing. At a charge of +1 a carrier has a wide orbital, which in so small a cell gains up to 0.09 eV too much by exchange with itself, so it may be bound that much less.", "No run was made at a negative charge, since the search stops where PBEsol shows no level of the defect's own for more electrons, so such a state isn't ruled out.", "The study in r²SCAN has these doubts, which the hybrid hasn't tested. A separate search, for the crystal's doping limits, found this defect lower, with a formation energy at the valence-band top of 2.42 eV at a charge of −1 and 3.34 eV at −2, though perhaps on another site. So a stable charge or a level may be missing or wrong here."]}, "run_times": {"this_property": ["Our DFT code, r²SCAN DFPT permittivity and Born charges with their ground state (24 atoms, 96 k-points, further k-points of its own for the field's response): 10 s on one H100 GPU.", "Our DFT code, RPA@r²SCAN dielectric matrix at one q-point with its ground state (24 atoms, 2 k-points, 2,009 empty bands, 150 eV screening cutoff): 3.5 min on 16 vCPUs (Intel Xeon).", "Our DFT code, DD-RSH-CAM single point (24 atoms, 54 k-points): 5.0 min on 32 vCPUs (Intel Xeon).", "Our DFT code, DD-RSH-CAM's screened stand-in single point with band energies (24 atoms, 54 k-points, bands at 3 k-points): 5.9 min on 32 vCPUs (Intel Xeon).", "Our DFT code, r²SCAN single point (24 atoms, 24 k-points): 25 s on 4 vCPUs (Intel Xeon 6975P-C).", "Our DFT code, HSE06 single point with band energies (24 atoms, 54 k-points, bands at 3 k-points): 5.2 min on 32 vCPUs (Intel Xeon).", "Our DFT code, r²SCAN single point with band energies (24 atoms, 48 k-points, bands at 4 k-points): 47 s on 4 vCPUs (Intel Xeon).", "Our DFT code, r²SCAN DFPT Γ-point phonons, permittivity and Born charges with their ground state (24 atoms, 96 k-points, further k-points of its own for the field's response): 9.1 min on 16 vCPUs (Intel Xeon).", "pydefect, finite-size charge corrections, 10 runs: 2 to 3 s each on 4 vCPUs (AMD EPYC), summing to 22 s.", "Its runs, timed or not, include those on the perfect crystal, and the semilocal search for the defect's structures."]}}